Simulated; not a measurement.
{"formula": "CsAgRhF6", "space_group": "P312", "property": "a calculation that gave no result", "of": {"calculation": "a calculation of field gradients", "settings": {"element": "Cs", "spin_orbit": false}}, "method": {"name": "a calculation of field gradients, for the crystal as relaxed in r²SCAN", "program": "dft"}, "notes": ["The remaining notes are on the crystal's structure and ground state.", "r²SCAN can choose the wrong magnetic order, or give one to a crystal that really has none."], "caution": "The crystal's structure or ground state is in some doubt; see the notes after the results.", "structure": {"cell": {"a": 5.955, "c": 6.086}, "sites": [["Cs", "1a", 0, 0, 0], ["Ag", "1d", "1/3", "2/3", 0.5], ["Rh", "1f", "2/3", "1/3", 0.5], ["F", "6l", 0.4044, 0.0599, 0.6773]], "relaxed_in": "r²SCAN", "starting_structure": "a calculated one from the Alexandria database"}, "ground_state": {"method": "r²SCAN", "program": "dft", "energy_above_hull_meV_per_atom": 33, "magnetic_order": "antiferromagnetic", "kind_of_order_is_decided_in_this_method": false}, "notes_on_the_results": {"notes": ["The electrons settled in another state when they were calculated again.", "The remaining notes are on the crystal's structure and ground state.", "Another structure of this formula, one built by analogy with a form of CsAgGaF₆, in space group Pnma, lies 29 meV per atom below the crystal.", "The magnetic order is undecided, since the states that were compared may fill their orbitals differently.", "In its magnetic order, a distortion strains the crystal by up to 0.6% and shifts atoms by up to 0.02 Å, which is averaged out in the structure that is given.", "Without a U, the gap in r²SCAN of a compound with moments on an open d shell can be several times too narrow.", "The ground state leaves out spin–orbit coupling, which is strong on Rh, and can change or remove the moments, and with them the order and any gap."]}, "run_times": {"this_calculation": ["r²SCAN single point with electric field gradients (18 atoms, 120 k-points, spin-polarised): 2.5 min on 16 vCPUs (AMD EPYC)."]}}